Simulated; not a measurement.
{"formula": "Tl3CrSe3", "space_group": "P2_1/m", "property": "effective masses", "method": {"name": "r²SCAN+rVV10 without spin–orbit coupling or phonons, as the bare bands' conductivity masses, averaged over each edge's carriers at 300 K", "program": "The DFT code and BoltzTraP2 26.3.1", "known_error": "We have no test on magnets, whose masses depend strongly on the functional."}, "notes": ["A carrier's mass is the harmonic mean over directions.", "The distance to the next band is the least at one k-point, among the states within 0.1 eV of the edge.", "The moments are held in their order, which a real crystal may have lost at 300 K. Another order, even of nearly the same energy, can halve or double a heavy mass.", "The remaining notes are on the crystal's structure and ground state.", "The ground state's band edges weren't searched for again with spin–orbit coupling, so its gap with that may be too wide. The ground state's two gaps alone don't show whether spin–orbit coupling has inverted the bands.", "r²SCAN+rVV10 can choose the wrong magnetic order, or give one to a crystal that really has none."], "caution": "Some of these results are doubtful; see the notes after them.", "values": {"electron_mass_mₑ": 0.27, "electron_masses_by_direction_mₑ": {"at 12° from the normal to the ab plane": 0.2, "along b": 0.24, "at 12° from a": 0.48}, "electron_density_of_states_mass_mₑ": 0.44, "effective_density_of_conduction_states_at_300_K_per_cm3": 7.3e+18, "distance_to_the_next_conduction_band_of_its_spin_eV": 0.0, "hole_mass_mₑ": 0.35, "hole_masses_by_direction_mₑ": {"along a": 0.19, "along b": 0.31, "normal to the ab plane": 29}, "hole_density_of_states_mass_mₑ": 0.76, "effective_density_of_valence_states_at_300_K_per_cm3": 1.7e+19, "distance_to_the_next_valence_band_of_its_spin_eV": 0.31}, "structure": {"cell": {"a": 8.392, "b": 3.893, "c": 11.372, "beta": 88.59}, "sites": [["Tl", "2e", 0.1104, 0.25, 0.153], ["Tl", "2e", 0.141, 0.25, 0.6286], ["Tl", "2e", 0.666, 0.25, 0.6167], ["Cr", "2e", 0.6114, 0.25, 0.1137], ["Se", "2e", 0.1818, 0.25, 0.8936], ["Se", "2e", 0.5885, 0.25, 0.8932], ["Se", "2e", 0.5956, 0.25, 0.3415]], "relaxed_in": "r²SCAN+rVV10", "starting_structure": "a calculated one from the Alexandria database"}, "ground_state": {"method": "r²SCAN+rVV10", "program": "dft", "energy_above_hull_meV_per_atom": 18, "magnetic_order": "antiferromagnetic"}, "notes_on_the_results": {"notes": ["Spin–orbit coupling, which is left out, takes much of r²SCAN+rVV10's gap, so the real masses may be far from these, and even several times lighter.", "The gap of these bands, 0.19 eV, is well under HSE06's, 0.34, but HSE06 can overstate the gaps of such compounds, so either may be the nearer.", "The real crystal may be a metal, without these band edges.", "The magnetic cell is twice as large as the crystal's primitive cell. That folds the bands, so the next band can be the same one, brought from another wavevector.", "The remaining notes are on the crystal's structure and ground state.", "Calculated moments can open a gap as narrow as this crystal's in one that is really a metal, as r²SCAN's do in TaSe₂, though a real gap may also be wider."]}, "run_times": {"this_property": ["r²SCAN+rVV10 single point with band energies, 6 runs (28 atoms, 60 k-points, spin-polarised): from 57 s (bands at 25 k-points) to 11 min (bands at 249 k-points) on 16 vCPUs, summing to 34 min.", "BoltzTraP2, band interpolation and Boltzmann transport (28 atoms, 14 bands, 667 irreducible k-points): 16 s on 4 vCPUs (AMD EPYC).", "Together these used 9.2 vCPU-hours."]}}